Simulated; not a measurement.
{"formula": "V5Si", "space_group": "Cmmm", "property": "Bader charges", "method": {"name": "r²SCAN, with Bader's analysis of the density", "program": "our DFT code", "known_error": "In our tests on over 100 crystals, our DFT code's and VASP's mean charges of an element differed by 0.01 e in the median, and by about 0.3 e at most, in perchlorates, where our DFT code's match a calculation with all the electrons."}, "notes": ["Sites are numbered by element in the order of the structure's list, and are given only where an element's atoms differ by 0.05 e or more.", "A Bader charge is not an oxidation state: in a salt it's usually smaller, and in an alloy it also counts how the atoms share the space.", "Our own script averages the atoms' charges, and gives any maximum of the density on a bond between two like atoms of a non-metal or metalloid to those atoms.", "Electrons between the atoms, as in an electride, count as an atom's unless the density has a maximum there."], "caution": "The crystal's structure or ground state is in some doubt; see the notes after the results.", "values": {"mean_charges_e": {"V": 0.26, "Si": -1.28}, "charges_of_unlike_sites_e": {"V1": 0.41, "V2": 0.24, "V3": 0.2}, "mean_basin_volumes_Å3": {"V": 12.2, "Si": 17.3}}, "structure": {"cell": {"a": 4.076, "b": 12.319, "c": 3.12}, "sites": [["V", "2a", 0, 0, 0], ["V", "4i", 0, 0.3305, 0], ["V", "4j", 0, 0.1595, 0.5], ["Si", "2c", 0.5, 0, 0.5]], "relaxed_in": "r²SCAN", "starting_structure": "a calculated one from the Alexandria database"}, "ground_state": {"method": "r²SCAN", "program": "our DFT code", "energy_above_hull_meV_per_atom": 69, "magnetic_order": "antiferromagnetic", "kind_of_order_is_decided_in_this_method": false}, "notes_on_the_results": {"notes": ["The remaining notes are on the crystal's structure and ground state.", "The magnetic order is undecided, since the lowest states are too close to rank with confidence. Only some starts reach its moments, and DFT often gives such a metal moments that the real one lacks, so this one's may not be real."]}, "run_times": {"this_property": ["Our DFT code, r²SCAN single point with Bader charges (12 atoms, 540 k-points, spin-polarised): 28 s on 16 vCPUs (AMD EPYC)."]}}